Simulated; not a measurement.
{"formula": "CuGaS2", "space_group": "I-42d", "property": "point defect", "of": {"defect": "interstitial Cu"}, "method": {"name": "HSE06 supercell at one k-point, with the atoms held where r²SCAN left them after a search in PBEsol, and corrected for its size", "program": "VASP 6.6.1, with our DFT code for the band gap and the permittivities, and pydefect 0.10.1 for the correction", "known_error": "This sort of defect wasn't checked systematically, but donors' levels deeper than 0.1 eV were 0.3 eV from measured ones on average, and anion vacancies' 0.5 eV."}, "notes": ["Charges from +3 to −1 were calculated, in a supercell of 48 atoms whose images lie 9.9 Å apart. There, at one mean-value k-point, away from Γ, VASP relaxed nine defect structures with PBEsol, and then, with r²SCAN, the best at each charge that the defect held. A relaxation stops, often at its first step in the second functional, once it is predicted to gain under 4 meV more in the first or 8 meV in the second, and that gain is counted. One that runs out of steps may have up to 50 meV left. The size correction (after Kumagai and Oba) uses a static permittivity of 9.5 to 10.2 by axis.", "Where Cu has a partly filled d or f shell, its levels are less sure, since its structures and spins are r²SCAN's, and a hybrid too can misplace such a shell.", "Only its likeliest places were calculated, so a lower one may have been missed. Only the nearest neighbours are listed, so longer bonds may be left out.", "The remaining notes are on the crystal's structure and ground state.", "r²SCAN puts Cu's and Ag's filled d levels too high, so such a compound's gap is typically 0.6 to 1.1 eV too narrow, and can close."], "caution": "Some of these results are doubtful; see the notes after them.", "structure": {"cell": {"a": 5.319, "c": 10.511}, "sites": [["Cu", "4a", 0, 0, 0], ["Ga", "4b", 0, 0, 0.5], ["S", "8d", 0.25, 0.25, 0.125]], "relaxed_in": "r²SCAN", "starting_structure": "a measured one from the Crystallography Open Database"}, "values": {"host_band_gap_eV": 2.15, "stable_charges": [1, 0], "further_charges_may_be_stable": true, "transition_levels": [{"charges": "+1/0", "above_valence_band_eV": null, "below_conduction_band_eV": null}]}, "ground_state": {"method": "r²SCAN", "program": "our DFT code", "energy_above_hull_meV_per_atom": 0, "magnetic_order": "none"}, "notes_on_the_results": {"notes": ["VASP then ran HSE06 on three of the defect's structures and on the perfect cell, with the atoms held. Those are the states that were stable in r²SCAN or might become so, and the hybrid hasn't tested any other charge. The valence-band top is the perfect cell's highest level, moved by r²SCAN's step from its k-point to the true top, and the gap of 2.1 eV is HSE06's by our DFT code.", "As the Fermi level rises through the gap, the defect's charge goes from +1 to 0. (+1/0) isn't settled: at a charge of 0, the search for a trapped electron found only one that has at most a quarter of its orbital on any one atom, and whose depth this method can't give. It isn't known whether the defect can turn negative.", "Counting from the valence-band top, the study from r²SCAN's energies, in the same gap, has (+1/−1) unsettled at 2.07 eV.", "At a charge of +1, it has 4 S at 2.33 to 2.38 Å, 3 Cu at 2.58 to 2.61 Å and 3 Ga at 2.74 to 2.80 Å.", "These further numbers aren't settled. By HSE06's own states, at +1, 0 and −1, (+1/0) lies 0.29 eV inside the conduction band."]}, "run_times": {"this_property": ["Our DFT code, r²SCAN single point (8 atoms, 75 k-points): 6 s on 4 vCPUs (AMD EPYC).", "Our DFT code, HSE06 single point (8 atoms, 5×5×5 k-mesh): 29 s on 16 vCPUs (AMD EPYC).", "Our DFT code, r²SCAN single point with band energies (8 atoms, 147 k-points, bands at 4 k-points): 5 s on 4 vCPUs (AMD EPYC).", "Our DFT code, r²SCAN DFPT Γ-point phonons, permittivity and Born charges with their ground state (8 atoms, 147 k-points, 147-point k-mesh for the density and further k-points of its own for the field's response): 31 s on 16 vCPUs (AMD EPYC).", "pydefect, finite-size charge corrections, 19 runs: 2 to 3 s each on 4 vCPUs, summing to 42 s.", "Its runs, timed or not, include those on the perfect crystal, and the semilocal search for the defect's structures."]}}